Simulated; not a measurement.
{"formula": "Sc2Au2Al", "space_group": "P4/mbm", "property": "orbital make-up of the electronic states", "method": {"name": "r²SCAN, with Löwdin's projections of the states", "program": "our DFT code", "known_error": "In our tests on 61 crystals, our DFT code and VASP agreed within 0.05 eV on a centre and 1 point on a share nine times in ten, but another choice of orbitals often changes a share by 10 to 60% of itself, and typically moves a centre by 0.1 eV, or by 0.3 for an early metal's d and 0.7 for a metal's p."}, "notes": ["Our DFT code projects the states on free atoms' orbitals, made orthogonal by Löwdin's method, and our own script averages over energy, so counts and shares are approximate.", "A shell's centre is the mean energy of the middle 80% of its filled states, over all its element's atoms, and its marks are the means around their 10% and 90% points. Its count includes its share of the bonds, so a formally empty shell has one too.", "Energies are from the Fermi level, and states are counted down to −12 eV, or −17 for Sc 3d and Al 3p. A shell may have gaps between its marks, so its centre is a mean and needn't be a level. Weight in a distant band can pull a mark far out, and the centre too.", "Densities of states are of both spins, and are converged to about 5%, except beside narrow peaks and in dips. Those at the Fermi level are averaged over about 0.1 eV, so beside a steep edge they take in its tail.", "The rest of the states lies in shells that aren't named, such as most elements' outer s, or in no orbital, as between the atoms. Most metals' empty p shells aren't projected on, so their neighbours' counts and shares take in part of that weight.", "The d shell of Sc is wide enough to take in part of the neighbours' states, so its weight in the filled states and at the Fermi level can be too high.", "These states are calculated without spin–orbit coupling, which would split Au 5d."], "structure": {"cell": {"a": 7.401, "c": 3.544}, "sites": [["Sc", "4g", 0.1665, 0.6665, 0], ["Au", "4h", 0.3647, 0.8647, 0.5], ["Al", "2b", 0, 0, 0.5]], "relaxed_in": "r²SCAN", "starting_structure": "a calculated one from the Alexandria database"}, "values": {"filled_shells": {"Sc 3d": {"electrons_per_atom": 1.9, "centre_eV": -2.36, "lower_mark_eV": -6.1, "upper_mark_eV": -0.2}, "Au 5d": {"electrons_per_atom": 9.5, "centre_eV": -5.46, "lower_mark_eV": -6.4, "upper_mark_eV": -4.3}, "Al 3p": {"electrons_per_atom": 2.6, "centre_eV": -2.61, "lower_mark_eV": -6.2, "upper_mark_eV": -0.5}}, "states_at_the_fermi_level_per_eV_per_atom": 0.61, "mean_states_per_eV_per_atom_in_ranges_from_the_fermi_level": {"−1.5 to 0 eV": 0.55, "−0.3 to 0 eV": 0.64, "0 to 0.3 eV": 0.51, "0 to 1.5 eV": 0.63}, "shares_at_the_fermi_level_percent": {"Sc 3d": 59, "Al 3p": 14, "Au 5d": 5, "the rest": 22}, "states_at_the_fermi_level_per_eV_per_atom_of_its_element": {"Sc 3d": 0.9, "Au 5d": 0.074, "Al 3p": 0.42}}, "ground_state": {"method": "r²SCAN", "program": "our DFT code", "energy_above_hull_meV_per_atom": 74, "magnetic_order": "none"}, "notes_on_the_results": {"notes": ["Within 1.5 eV of the Fermi level the density of states, per eV and atom and averaged over about 0.1 eV, is highest (1.00) at +1.35 eV. Within 1.5 eV of the Fermi level it is lowest (0.30) at the lower end of that range."]}, "run_times": {"this_property": ["Our DFT code, r²SCAN single point with density of states (10 atoms, 250 k-points, 1,539-point k-mesh for the density of states): 14 s on 16 vCPUs (AMD EPYC)."]}}